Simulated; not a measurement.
{"formula": "InGaO3", "space_group": "P6_3/mmc", "property": "point defect", "of": {"defect": "In on Ga's site"}, "method": {"name": "r²SCAN supercell at one k-point, searched from several starting structures in PBEsol, corrected for its size, and set against HSE06's band edges, with the energies of the states that are stable or nearly so from a larger supercell of 190 atoms", "program": "VASP 6.6.1, with our DFT code for the band edges and the permittivity, and pydefect 0.10.1 for the correction", "known_error": "This sort of defect wasn't checked systematically, but donors' levels deeper than 0.1 eV were 0.4 eV from measured ones on average, and anion vacancies' 0.6 eV; formation energies were 0.5 eV off for Schottky and Frenkel pairs, nearly all in halides, and a like calculation of neutral oxygen vacancies was 0.8 eV off; those tests had no larger supercell."}, "notes": ["Charges from +2 to −2 were calculated, in a supercell of 90 atoms whose images lie 10.0 Å apart. There, at one mean-value k-point, away from Γ, VASP relaxed 18 defect structures with PBEsol, and then, with r²SCAN, the best at each charge that the defect held. A relaxation stops, often at its first step in the second functional, once it is predicted to gain under 4 meV more in the first or 8 meV in the second, and that gain is counted. One that runs out of steps may have up to 50 meV left. The size correction (after Kumagai and Oba) uses a static permittivity of 9.6 to 16.1 by axis.", "O₂ is taken as no richer than at 1000 K and 1 bar, and all else is at 0 K.", "An electron that might trap itself beside it wasn't sought. Only the nearest neighbours are listed, so longer bonds may be left out. HSE06 often makes so wide a gap too narrow, by a few tenths of an eV or, in the widest, by over 2 eV, so levels may lie further from one edge or both than is given, and one just inside the true gap may be missed. The edges' error also passes into the formation energies of charged states, and of those with a shallow or localised carrier.", "The remaining notes are on the crystal's structure and ground state.", "The gap of an oxide of Zn, Cd, In or tetravalent Sn in r²SCAN is often half the real one."], "caution": "Some of these results are doubtful; see the notes after them.", "values": {"host_band_gap_eV": 3.28, "stable_charges": [0], "transition_levels": [], "formation_energy_with_fermi_level_at_valence_band_top_eV": {"0": 0.52}, "formation_energy_with_fermi_level_in_mid_gap_eV": 0.52, "growth_for_these_energies": {"favours_the_defect": "most", "chemical_potentials_from_elements_at_0_K_eV": {"In": 0.0, "Ga": -0.6}, "in_equilibrium_with": ["solid In₂O₃ from the Materials Project"]}, "opposite_growth": {"chemical_potentials_from_elements_at_0_K_eV": {"In": 0.0, "Ga": -0.58}, "in_equilibrium_with": ["solid Ga₂O₃ from the Materials Project"], "adds_to_formation_energy_eV": 0.02}}, "structure": {"cell": {"a": 3.321, "c": 12.045}, "sites": [["In", "2a", 0, 0, 0], ["Ga", "2c", "1/3", "2/3", 0.25], ["O", "2b", 0, 0, 0.25], ["O", "4f", "1/3", "2/3", 0.0875]], "relaxed_in": "r²SCAN", "starting_structure": "a measured one from the Crystallography Open Database"}, "ground_state": {"method": "r²SCAN", "program": "our DFT code", "energy_above_hull_meV_per_atom": 0, "magnetic_order": "none"}, "notes_on_the_results": {"notes": ["Aligned by the mean electrostatic potential, HSE06's valence-band top lies 0.80 eV below r²SCAN's, and its conduction-band bottom 0.25 eV above r²SCAN's, whose gap is 2.22 eV with the supercell's settings. Unless it is said below, a deep level stays put while those edges move, so its depth changes by that edge's shift.", "With r²SCAN, VASP also relaxed the states that are stable or nearly so in a larger supercell, of 190 atoms whose images lie 13.8 Å apart, and corrected them likewise. That changed their energies by −0.10 eV at +2, −0.12 eV at +1 with the hole trapped and −0.04 eV at 0. The results include those changes, while the structures, the relaxation that follows a capture and any other state's energy are the first cell's. Counting from the valence-band top, the first cell alone gave (+1/0) at 0.53 eV. Not all of that is settled.", "At a charge of 0, it has 5 O at 2.07 Å, where Ga had 5 O at 1.92 to 1.96 Å. At a charge of +1 the defect has the localised hole. 66% of its orbital is on one O, with 14% in all on two more O nearby. The first O's 2 bonds to Ga, of 1.88 Å, lengthen by 0.07 Å, and its bond to In, of 2.07 Å, lengthens by 0.10 Å.", "At a charge of +2 it or the atoms near it can rearrange, but the best such structure that was found misses being stable by 0.10 eV where it comes nearest: it has 5 O at 2.06 to 2.23 Å, where Ga had 5 O at 1.92 to 1.96 Å, and one O atom has moved 0.9 Å towards the defect's site, and two O have formed a bond of 1.52 Å.", "The following capture's numbers are only for information, and aren't settled, since the energy of one of its two charges isn't. At a charge of +1 the defect can capture an electron from the conduction-band bottom, which frees 2.67 eV. The atoms then move, by 2.0 amu^½ Å in mass-weighted distance, and give 0.83 eV to phonons, so the emission peaks at 1.84 eV. Of that relaxation, 0.26 eV is the correction for the cell's size, mostly for the ions' polarisation beyond it. The motion and its forces are only those within the cell. By the forces that set off that motion, the phonons' mean energy is 54 meV, and so the Huang–Rhys factor is 15. That makes the band 0.50 eV wide at half its height in the cold, and 0.56 eV at 300 K. The two states' parabolas cross 1.0 eV up, which is the classical barrier to capture without light. Any error in HSE06's gap passes into these energies.", "A hole traps itself beside it by 0.61 eV, and in the perfect crystal by 0.58 eV, so the defect hardly binds it, and the energy and levels at a charge of +1 aren't counted.", "These numbers aren't settled, and are only for information. With the Fermi level at the valence-band top, the formation energy came out at 0.00 eV at a charge of +2 and −0.09 eV at +1. A localised carrier's energy is from an orbital of the distorted cell without it, and moves with its band edge from r²SCAN to HSE06. Counted from the valence-band top, the runs put the level (+1/0) at 0.61 eV."]}, "run_times": {"this_property": ["Our DFT code, r²SCAN single point (10 atoms, 98 k-points): 6 s on 4 vCPUs (Intel Xeon Platinum 8259CL).", "Our DFT code, HSE06 single point with band energies (10 atoms, 98 k-points, bands at 5 k-points): 22 s on 16 vCPUs (AMD EPYC).", "Our DFT code, r²SCAN single point with band energies (10 atoms, 243 k-points, bands at 4 k-points): 4 s on 4 vCPUs (AMD EPYC 9R05).", "Our DFT code, r²SCAN DFPT Γ-point phonons, permittivity and Born charges with their ground state (10 atoms, 192 k-points, further k-points of its own for the field's response): 4 s on one H100 GPU.", "pydefect, finite-size charge corrections, 22 runs: 2 to 6 s each on 4 vCPUs (AMD EPYC), summing to 58 s.", "Its runs, timed or not, include those on the perfect crystal, and any on an element, but not those behind its hull of competing phases."]}}